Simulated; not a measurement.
{"formula": "C7H13IO5", "space_group": "C2", "property": "orbital make-up of the electronic states", "method": {"name": "r²SCAN+rVV10, with Löwdin's projections of the states", "program": "our DFT code", "known_error": "In our tests on 61 crystals, our DFT code and VASP agreed within 0.05 eV on a centre and 1 point on a share nine times in ten, but another choice of orbitals often changes a share by 10 to 60% of itself, and typically moves a centre by 0.1 eV, or by 0.3 for an early metal's d and 0.7 for a metal's p."}, "notes": ["Our DFT code projects the states on free atoms' orbitals, made orthogonal by Löwdin's method, and our own script averages over energy, so counts and shares are approximate.", "A shell's centre is the mean energy of the middle 80% of its filled states, over all its element's atoms, and its marks are the means around their 10% and 90% points. Its count includes its share of the bonds, so a formally empty shell has one too.", "Energies are from the valence-band top, and states are counted down to −12 eV. A shell may have gaps between its marks, so its centre is a mean and needn't be a level. Weight in a distant band can pull a mark far out, and the centre too.", "The shares of the highest filled and the lowest empty state are means over any states that are degenerate with them. Those within 0.3 eV can differ, since a flatter band nearby can outweigh that state.", "The rest of the states lies in shells that aren't named, such as most elements' outer s, or in no orbital, as between the atoms.", "These states are calculated without spin–orbit coupling, which would split I 5p.", "The remaining notes are on the crystal's structure and ground state.", "In a crystal of molecules, the gap in r²SCAN+rVV10 was typically 35 to 45% narrower than by G₀W₀ in our tests."], "caution": "Some of these results are doubtful; see the notes after them.", "structure": {"cell": {"a": 16.471, "b": 4.451, "c": 15.262, "beta": 119.01}, "sites": [["C", "4c", 0.0124, 0, 0.3141], ["C", "4c", 0.024, 0.1398, 0.2312], ["C", "4c", 0.0678, 0.9767, 0.685], ["C", "4c", 0.0633, 0.3253, 0.8366], ["C", "4c", 0.1481, 0.1311, 0.8651], ["C", "4c", 0.1574, 0.0867, 0.7715], ["C", "4c", 0.224, 0.3497, 0.6867], ["H", "4c", 0.0245, 0.6181, 0.9013], ["H", "4c", 0.0774, 1.0035, 0.1466], ["H", "4c", 0.0712, 0.8725, 0.6226], ["H", "4c", 0.0654, 0.5163, 0.7926], ["H", "4c", 0.0833, 0.2946, 0.2634], ["H", "4c", 0.111, 0.2383, 0.0383], ["H", "4c", 0.1377, 0.9127, 0.8911], ["H", "4c", 0.173, 0.2798, 0.6108], ["H", "4c", 0.1903, 0.0138, 0.1063], ["H", "4c", 0.2125, 0.9225, 0.7872], ["H", "4c", 0.2174, 0.6928, 0.2829], ["H", "4c", 0.2359, 0.6001, 0.0108], ["H", "4c", 0.2497, 0.573, 0.6834], ["O", "4c", 0.0408, 0.9135, 0.1764], ["O", "4c", 0.0605, 0.4308, 0.9224], ["O", "4c", 0.1422, 0.144, 0.1045], ["O", "4c", 0.1843, 0.3709, 0.7507], ["O", "4c", 0.2305, 0.2636, 0.9424], ["I", "4c", 0.1336, 0.8089, 0.4328]], "relaxed_in": "r²SCAN+rVV10", "starting_structure": "a measured one from the Crystallography Open Database"}, "values": {"filled_shells": {"C 2p": {"electrons_per_atom": 2.7, "centre_eV": -5.16, "lower_mark_eV": -9.1, "upper_mark_eV": -1.4}, "H 1s": {"electrons_per_atom": 0.6, "centre_eV": -5.74, "lower_mark_eV": -10.0, "upper_mark_eV": -1.8}, "O 2p": {"electrons_per_atom": 4.7, "centre_eV": -3.95, "lower_mark_eV": -8.2, "upper_mark_eV": -0.9}, "I 5p": {"electrons_per_atom": 5.0, "centre_eV": -1.35, "lower_mark_eV": -4.1, "upper_mark_eV": -0.2}}, "shares_within_0.3_eV_of_the_valence_band_top_percent": {"I 5p": 51, "C 2p": 25, "O 2p": 19, "H 1s": 3, "the rest": 1}, "shares_within_0.3_eV_of_the_conduction_band_bottom_percent": {"C 2p": 47, "I 5p": 23, "H 1s": 6, "O 2p": 2, "the rest": 22}, "shares_of_the_highest_filled_state_percent": {"I 5p": 66, "C 2p": 23, "O 2p": 9, "H 1s": 1, "the rest": 1}, "shares_of_the_lowest_empty_state_percent": {"C 2p": 54, "I 5p": 19, "H 1s": 5, "O 2p": 2, "the rest": 19}}, "ground_state": {"method": "r²SCAN+rVV10", "program": "our DFT code", "energy_above_hull_meV_per_atom": 223, "magnetic_order": "none"}, "notes_on_the_results": {"notes": ["What a shell has below the lowest energy that is counted, as in the 2s bands of N, O and F, is left out, so its count can be short. That limit may run through a band here, so the marks and centres of H 1s may depend on it.", "The remaining notes are on the crystal's structure and ground state.", "Its volume ends 6% smaller than in the measured structure from which it began. The calculation leaves out thermal and zero-point expansion."]}, "run_times": {"this_property": ["Our DFT code, r²SCAN+rVV10 single point with density of states (52 atoms, 6×6×6 k-mesh, 13×13×13 k-mesh for the density of states): 17 min on 16 vCPUs (Intel Xeon)."]}}